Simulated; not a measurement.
{"formula": "Ba(IO3)2", "space_group": "C2/c", "property": "elastic stiffness", "method": {"name": "r²SCAN, from the stresses under strains of about 1% with the atoms relaxed, at 0 K", "program": "dft", "known_error": "In our tests of r²SCAN on semiconductors and insulators without moments, the bulk modulus was typically 6% from the measured one (167 crystals), and the shear modulus 4%, mostly too high (57)."}, "notes": ["The constants are the independent ones, in Voigt's notation, with x along a and y in the plane of a and b.", "The first three moduli are a polycrystal's, as Hill's means of Reuss's and Voigt's bounds, and they give the sound speeds and the Debye temperature. The hydrostatic bulk modulus is a single crystal's, in the limit of zero pressure. The minimum conductivity is Cahill's estimate of what vibrations alone would carry in the same solid fully disordered, at high temperature, and isn't the crystal's.", "An elastically stable crystal can still have unstable vibrations.", "The values leave out spin–orbit coupling.", "The remaining notes are on the crystal's structure and ground state.", "The gap in r²SCAN is typically 20 to 30% too narrow, by our tests."], "caution": "Some of these results are doubtful; see the notes after them.", "structure": {"cell": {"a": 12.508, "b": 8.077, "c": 8.496, "beta": 128.44}, "sites": [["Ba", "4e", 0, 0.1386, 0.25], ["I", "8f", 0.1822, 0.4703, 0.6934], ["O", "8f", 0.0834, 0.3416, 0.0783], ["O", "8f", 0.1465, 0.055, 0.6506], ["O", "8f", 0.1842, 0.3991, 0.4926]], "relaxed_in": "r²SCAN", "starting_structure": "a calculated one from the Materials Project"}, "values": {"bulk_modulus_GPa": 25.8, "shear_modulus_GPa": 16.6, "young_modulus_GPa": 41.0, "poisson_ratio": 0.23, "elastically_stable": true, "elastic_constants_GPa": {"C11": 70.3, "C12": 20.9, "C13": 13.0, "C22": 25.7, "C23": 12.7, "C33": 69.3, "C44": 19.6, "C55": 16.2, "C66": 23.0, "C15": 4.5, "C25": -4.8, "C35": 9.5, "C46": -4.2}, "density_g_per_cm3": 4.81, "hydrostatic_bulk_modulus_GPa": 22.8, "bulk_modulus_bounds_GPa": [22.8, 28.7], "shear_modulus_bounds_GPa": [13.6, 19.7], "universal_anisotropy_index": 2.5, "bulk_over_shear_modulus": 1.55, "young_moduli_along_x_y_z_GPa": [48.4, 14.7, 53.5], "linear_compressibilities_along_x_y_z_per_TPa": [2.27, 34.7, 6.87], "longitudinal_sound_speed_km_per_s": 3.16, "transverse_sound_speed_km_per_s": 1.86, "mean_sound_speed_km_per_s": 2.06, "debye_temperature_K": 231, "minimum_lattice_thermal_conductivity_W_per_m_K": 0.54}, "measured": ["Measured: density 5.23 g/cm³ (293 K)."], "ground_state": {"method": "r²SCAN", "program": "dft", "energy_above_hull_meV_per_atom": 0, "magnetic_order": "none"}, "notes_on_the_results": {"notes": ["The crystal is so anisotropic that its polycrystal's shear modulus, and what follows from that, is only a rough guide."]}, "run_times": {"this_property": ["r²SCAN relaxation in a fixed cell for the elastic constants, 9 runs (18 atoms, 60 k-points): from 18 s (5 steps) to 30 s (6 steps) on 16 vCPUs (AMD EPYC), summing to 3.6 min."]}}